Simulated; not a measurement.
{"formula": "LaZnAsO", "space_group": "P4/nmm", "property": "refractive index and optical absorption", "method": {"name": "r²SCAN by independent particles, moved to HSE06's gap, without excitons, local fields, phonons or spin–orbit coupling", "program": "dft", "known_error": "In our tests on 54 crystals with direct gaps over 1.2 eV, it missed the refractive index measured below the gap by 3% on average, while Abbe numbers were about a quarter too high, and absorption near the edge was often only half the measured."}, "notes": ["r²SCAN misplaces the f levels of La, so the transitions from or to them are unreliable.", "The onsets share the error of HSE06's gap. In our tests on 150 semiconductors to which it gave 1 to 4 eV, HSE06 missed the measured gap by 0.3 eV on average, and was up to about 1 eV too narrow in ionic ones."], "caution": "Some of these results are doubtful; see the notes after them.", "values": {"refractive_index_at_long_wavelengths": 2.94, "electronic_permittivity": 8.64, "refractive_index_at_589_nm": 3.27, "refractive_index_at_589_nm_by_polarisation": {"across c": 3.37, "along c": 3.07}, "birefringence_at_long_wavelengths": 0.182, "birefringence_at_589_nm": 0.303, "abbe_number": null, "onset_of_direct_absorption_at_1_per_μm_eV": 2.53, "onset_above_band_gap_eV": 1.21, "onset_of_direct_absorption_at_10_per_μm_eV": 2.99, "direct_absorption_at_589_nm_per_μm": 0.033, "efficiency_of_an_ideal_solar_cell_0.5_μm_thick_by_direct_absorption_percent": 6.1}, "structure": {"origin_choice": 2, "cell": {"a": 4.09, "c": 9.109}, "sites": [["La", "2c", 0.25, 0.25, 0.3662], ["Zn", "2a", 0.75, 0.25, 0], ["As", "2c", 0.25, 0.25, 0.8314], ["O", "2b", 0.75, 0.25, 0.5]], "relaxed_in": "r²SCAN", "starting_structure": "a calculated one from the Materials Project"}, "ground_state": {"method": "r²SCAN", "program": "dft", "energy_above_hull_meV_per_atom": 0, "magnetic_order": "none"}, "notes_on_the_results": {"notes": ["Every transition is moved up by 0.43 eV, which makes the least direct gap 1.31 eV, as in HSE06. That is also its band gap.", "The transition across r²SCAN's least direct gap, at Γ, is forbidden or nearly so: its Kane energy 2|p|²/m is under 0.01 eV. The first transition at that point whose mean Kane energy is 1 eV or more lies 1.58 eV higher.", "Direct absorption that is under 1 per μm, but can still matter in a thick piece, begins at the least direct gap of 1.31 eV.", "Some polarisation reaches 1 per μm at 2.51 eV, and at 3.12 eV all of them do, a spread of 0.61 eV. By axis, it is first reached at 2.51 eV across c and 3.12 eV along c.", "Up to 8 eV, the mean ε₂, smoothed, has a peak of 20 at 4.3 eV.", "Light of 589 nm lies above the direct gap, so the index there is the real part of a complex one, which we haven't tested and which can change fast with the wavelength. The mean index rises by 0.3889 from 656 to 486 nm, for an Abbe number of 5.8, which doesn't count, since the crystal absorbs at or near those wavelengths.", "Sunlight (AM1.5G) offers 35.6 mA/cm² above the band gap of 1.31 eV, of which a film 500 nm thick on a mirror, with no reflection at its front, absorbs 6.8. With only the radiative loss of a perfect absorber with that gap, a film's efficiency would be 6.1%.", "Spin–orbit coupling, which is left out, narrows the least direct gap by 0.12 eV, and may move the onsets by as much.", "The remaining notes are on the crystal's structure and ground state.", "At its size, the gap in r²SCAN is typically 20 to 40% too narrow, by our tests, and can be under half the real one."]}, "run_times": {"this_property": ["HSE06 single point with band energies (8 atoms, 147 k-points, bands at 3 k-points): 61 s on 16 vCPUs (AMD EPYC).", "r²SCAN single point with independent-particle optics, 2 runs (8 atoms, 216 k-points): 10 s (1 k-point for the optics, 36 empty bands) and 2.5 min (55 empty bands) on 4 vCPUs.", "Together these used 27 vCPU-minutes."]}}